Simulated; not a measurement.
{"compound": "Ru(C11H16N)2", "formula": "C22H32N2Ru", "g_per_mol": 425.6, "ligands_with_charges_guessed_from_their_bond_lengths": {"C11H16N": "bound by 5 C in the start"}, "crystal": "This packing is hypothetical. The start is the measured structure of Fe(C11H16N)2 (at 100 K, 2005, doi:10.1021/om050367i; COD 4061578), with its Fe replaced by Ru. A real crystal of the compound, if there is one, may pack or join in another way, which would probably make it less volatile. As it's used here, it's in P2_12_12 and is made of molecules, with 2 C22H32N2Ru in a primitive cell.", "method": "Plane-wave PAW DFT in VASP 6.6.1, at 520 eV, without spin–orbit coupling. rev-vdW-DF2 relaxed the crystal, with its cell and in its starting symmetry unless a mode at Γ proved clearly unstable, and the free molecule. r²SCAN-D4, r²SCAN+rVV10 and, in all but the dearest crystals, PBE0-D4 are single points on those structures. The compound is taken to stay this crystal and to evaporate whole: melting, other crystal forms, the loss of a ligand and decomposition weren't calculated, so a value doesn't show that it can be sublimed. Each molecule is in a cube that keeps it over 9 Å from its images, with a dipole correction. The crystal's k-mesh is 3×2×2 for its energies, in a primitive cell of 6.6×10.5×13.9 Å, and repeats over at least 10.5 Å for its relaxation. PBE0's exact exchange is cut off at 7 Å in both phases. No larger or smaller molecule was tried in the vapour. Its vibrations weren't calculated, so it has no vapour pressure, and the crystal's stability is untested.", "known_errors": ["In a check against measurements, rev-vdW-DF2 met our marks for enthalpies and temperatures, but missed our mark for changes between like compounds. They're mostly halides, carbonyls, cyclopentadienyls and β-diketonates, with no amide or alkoxide. Some vibrations, single points and gases' shapes were redone after its first scores.", "On 69 measured crystals the enthalpy's mean error was 13% in rev-vdW-DF2, 13% in r²SCAN-D4, 19% in r²SCAN+rVV10 and 11% in PBE0-D4, with biases of +8%, +3%, +17% and +3%. Part of that is the measurements', as two of one compound differ by 13% on average, in the 39 that have several. In rev-vdW-DF2 the change between 92 like pairs was off by 14 kJ/mol (81% of its mean size), with the right sign in 40 of the 53 changes of 10 kJ/mol or more.", "On 29, the kelvins at which a measured pressure is reached were off by 8%, 12%, 8% and 12%, in that order of methods, and the pressures by a mean 1.0, 1.6, 1.0 and 1.7 powers of ten. For the 16 metal-organics, hypothetical packings included, log10 of the calculated pressure over the measured one averaged +1.2, +1.9, +0.1 and +2.4, and 9 M(acac)3's entropies of sublimation were 12 to 20% too high, which r²SCAN+rVV10's high enthalpies offset.", "Hypothetical packings were off by 24% in 25 enthalpies and 15% in 6 temperatures, in rev-vdW-DF2. The worst temperature, ZrBr4's, was off by -44%.", "A second DFT program, our DFT code, repeated 44 early crystals' static energies on the same structures. It differed by a mean 1.5% in r²SCAN+rVV10, but was always lower in rev-vdW-DF2: by 4 to 7% for compounds with carbon, and by up to 18% for halides.", "In small crystals, 680 eV (six tested) or finer grids (five) moved the static energies by 0.6% at most. Another 3 Å on the least vacuum and the mesh's least repeat (eleven) moved them by up to 0.3%, or 2% in SbI3. A larger cell for the vibrations moved six crystals' entropies by up to 1.6%, and their lowest optical modes by up to 7%, but in 39 whose first cell had forces of over 0.04 eV/Å it moved the entropy by up to 6%, and in 17 of those a low mode by 10 to 58%. ", "For a random 30 early molecules of over 35 atoms, a longer search of the gas's shapes, from another seed, gained at most 0.6 kJ/mol (0.3% of the static energy). "], "spin": {"net_unpaired_electrons": "0", "about": "No other spin of the crystal's own molecule was calculated."}, "sublimation": [{"change": "Ru(C11H16N)2, crystal → Ru(C11H16N)2, gas", "static_energy_kJ_per_mol": {"rev-vdW-DF2": 134.3, "r²SCAN-D4": 116.1, "r²SCAN+rVV10": 138.0, "PBE0-D4": 110.3, "range": "27.7 kJ/mol, 22% of their mean size"}, "enthalpy_at_298_K_kJ_per_mol_guessed_as_2RT_less": {"rev-vdW-DF2": 129.4, "r²SCAN-D4": 111.1, "r²SCAN+rVV10": 133.1, "PBE0-D4": 105.4, "range": "27.7 kJ/mol, 23% of their mean size"}}], "parts_of_the_first_static_energy_kJ_per_mol": {"parting_the_rigid_molecules_in_rev-vdW-DF2": 141.7, "their_relaxing_in_the_gas_in_rev-vdW-DF2": -7.4, "the_D4_term_of_r²SCAN-D4": 82.6, "the_D4_term_of_PBE0-D4": 129.4}, "in_rev-vdW-DF2": {"mean_bonds_Å": {"relaxed_crystal": {"Ru–C": 2.199}, "gas": {"Ru–C": 2.202}}, "crystal": {"density_g_per_cm3": 1.457, "short_contacts_between_molecules_Å": {"H···H": 2.16, "C···H": 2.81, "C···C": 3.42}, "space_group": "P2_12_12", "hall_symbol": "P 2 2ab", "cell_Å_and_degrees": [10.523, 13.948, 6.61, 90.0, 90.0, 90.0], "fractional_sites": "Ru 0.5000 0.0000 0.2984; N 0.5431 0.2294 0.1655; C 0.5819 0.3562 0.4216; C 0.3966 0.1809 0.8805; C 0.3986 0.3588 0.1712; C 0.4623 0.3518 0.9630; C 0.4829 0.2964 0.3085; C 0.5041 0.2464 0.9550; C 0.7024 0.9974 0.2407; C 0.6802 0.0275 0.4455; C 0.6442 0.0674 0.1092; C 0.6105 0.1161 0.4399; C 0.5937 0.1442 0.2316; H 0.5359 0.4033 0.5338; H 0.6339 0.4013 0.3126; H 0.6523 0.3110 0.5002; H 0.3085 0.1937 0.9670; H 0.3759 0.1959 0.7201; H 0.4218 0.1047 0.8954; H 0.3017 0.3291 0.1644; H 0.3910 0.4328 0.2275; H 0.5459 0.3995 0.9557; H 0.3979 0.3709 0.8383; H 0.4238 0.2559 0.4181; H 0.5882 0.2371 0.8559; H 0.7550 0.9342 0.1925; H 0.7116 0.9908 0.5816; H 0.6445 0.0653 0.9445; H 0.5803 0.1571 0.5711"}, "gas": {"Ru(C11H16N)2": {"search": "The learned potential OrbMol-v2 relaxed 40 shaken starts, with any groups turned, and no other isomer tried. DFT relaxed the shape that it has in the crystal's start, and the potential's lowest. The second ended lower, by 4.2 kJ/mol.", "ligand_atoms_at_bonding_distance": "Ru has 10 C", "dipole_D": 2.85, "structure_Å": "Ru 0.199 0.966 -1.160; N 2.265 -0.407 1.096; N -2.473 -0.605 0.119; C 1.592 1.597 2.480; C 2.631 -2.868 1.161; C -3.247 -0.128 2.436; C -1.766 -2.445 -1.461; C 2.850 -0.437 3.348; C 1.756 -1.493 3.125; C -2.565 -2.439 1.597; C -3.491 -2.679 0.395; C 2.643 0.523 2.167; C 1.753 -1.689 1.597; C -2.291 -0.925 1.542; C -2.897 -1.759 -0.682; C 2.084 1.216 -2.191; C 1.544 -0.080 -2.484; C -1.376 2.226 -1.942; C -1.011 2.673 -0.630; C 2.348 1.275 -0.778; C 1.477 -0.820 -1.250; C -1.903 0.892 -1.825; C -1.314 1.612 0.298; C 2.034 -0.006 -0.199; C -1.926 0.531 -0.430; H 1.993 2.303 3.225; H 0.677 1.144 2.894; H 1.307 2.157 1.579; H 3.623 -2.802 1.635; H 2.166 -3.823 1.457; H 2.779 -2.878 0.073; H -3.015 -0.304 3.500; H -4.289 -0.434 2.252; H -3.175 0.951 2.242; H -1.040 -2.909 -0.775; H -2.185 -3.237 -2.104; H -1.219 -1.730 -2.091; H 3.848 -0.900 3.289; H 2.767 0.073 4.318; H 0.780 -1.110 3.464; H 1.949 -2.434 3.661; H -1.626 -3.003 1.476; H -3.014 -2.741 2.555; H -4.520 -2.367 0.635; H -3.519 -3.731 0.074; H 3.589 1.022 1.887; H 0.720 -1.845 1.224; H -1.244 -0.704 1.837; H -3.673 -1.429 -1.398; H 2.287 2.008 -2.908; H 1.271 -0.458 -3.467; H -1.299 2.798 -2.864; H -0.614 3.652 -0.368; H 2.780 2.123 -0.251; H 1.138 -1.847 -1.147; H -2.283 0.289 -2.646; H -1.177 1.658 1.374"}}}, "run_times": ["r²SCAN single point on a molecule, to choose its spin, in VASP (57 atoms): 85 s on 16 vCPUs (Intel Xeon).", "rev-vdW-DF2 relaxation of a crystal and its cell in VASP (114 atoms): 698 s on 16 vCPUs (AMD EPYC).", "single points on a crystal, up to r²SCAN+rVV10, in VASP (114 atoms): 492 s on 16 vCPUs (Intel Xeon).", "single points on a crystal, up to PBE0, in VASP (114 atoms): 3,136 s on 16 vCPUs (AMD EPYC).", "rev-vdW-DF2 single point on a molecule in its crystal's shape, in VASP (57 atoms): 246 s on 16 vCPUs (AMD EPYC).", "a search of a molecule's shapes, with the learned potential OrbMol-v2 (57 atoms): 393 s on 8 vCPUs (AMD EPYC).", "rev-vdW-DF2 relaxation of a molecule in VASP, 2 runs (57 atoms): 1,407 to 1,744 s each on 16 vCPUs (AMD EPYC).", "single points on a molecule, up to r²SCAN+rVV10, in VASP (57 atoms): 669 s on 16 vCPUs (AMD EPYC).", "single points on a molecule, up to PBE0, in VASP (57 atoms): 1,021 s on 16 vCPUs (AMD EPYC)."]}